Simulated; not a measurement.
{"guest": "Mg", "face": "RhAl(110)", "about": "Mg in place of Rh, from the face inwards. That bears on whether it gathers at the face of a growing film of RhAl, or is buried in it. The face was cut from the crystal with a = 2.99 Å, with Al and Rh outermost.", "method": "Plane-wave PAW DFT in VASP 6.6.1, with its usual datasets at 450 eV. rev-vdW-DF2 made the structures, from the proposals of the learned potential PET-MAD. RPBE, BEEF-vdW and r²SCAN+rVV10 are single points on those, with all lengths scaled to each one's own lattice. The face is an ideal one, in a small cell with no other defect, and energies are electronic unless they say otherwise. The slab is Al36Rh36, 10.7 Å thick with its lowest 24 atoms held, in a cell of 0.76 nm² by 24.1 Å. Its k-mesh is 3×3 for structures and 4×4 shifted for energies, which are extrapolated from a Gaussian smearing of 0.2 eV, and have a dipole correction. The slab's runs have no spin, and each state was tested for a magnet from one start in rev-vdW-DF2. Against rev-vdW-DF2's, lengths are +1.1% in RPBE, +0.7% in BEEF-vdW, -0.5% in r²SCAN+rVV10. The guest is counted from solid Mg, and the atom that it replaces from solid Rh, which needn't be in equilibrium with this compound.", "search": "One Rh atom was replaced in each of 3 of its planes. At each site, PET-MAD relaxed 32 starts up to 1.5 Å off the site, and DFT the lowest one or two that stayed within 2.4 Å of it and left the other atoms on theirs. Any structure in which whole planes of the film had slid was set aside, even if lower, since these values are for the unfaulted film. The guest may be lower between the atoms, on top of the face, or where a neighbour has filled the site, none of which is sought here, and nor is any barrier.", "known_errors": ["Our check against measurements, mostly quoted ones, had only lone atoms in pure metals, with no halogen and only two on a lattice site. It added the interstitials' zero-point energies. For the deepest H's energy against the enthalpy of solution in the bulk, in 14 cases (H), rev-vdW-DF2 was off by a mean 0.11 eV (24% of their mean size), and by 21% in the changes between them, which met our mark. The first figure is 42% in RPBE, 52% in BEEF-vdW and 23% in r²SCAN+rVV10. For the face's state against the deepest, beside the enthalpy of segregation, in 15 cases (C, S, Si and H), rev-vdW-DF2 was off by a mean 0.29 eV (23% of their mean size), and by 56% in the changes between them, which missed our mark. The first figure is 25% in RPBE, 25% in BEEF-vdW and 30% in r²SCAN+rVV10. Those on a lattice site were off by 0.70 eV (50%) and 0.75 eV (79%), against measurements that we had marked beforehand as weak.", "In random samples, the differences between a case's states and tops moved by a mean 0.01 eV (1% of their mean size) and at most 0.10 eV, in 174 cases, with two more k-points each way in rev-vdW-DF2. Lone atoms' formation energies then moved by a mean 0.01 eV (1% of their mean size) and at most 0.14 eV, in 171 cases. The Bader charges' grid wasn't tested.", "Our DFT code, a second code with its own datasets, differed on the energies between states and tops by a mean 0.02 eV (1% of their mean size) and at most 0.14 eV, in 122 cases, and in r²SCAN+rVV10 by a mean 0.02 eV (1% of their mean size) and at most 0.15 eV, in 122 cases. It didn't repeat the formation energies.", "On lattice sites, a larger slab moved those differences in rev-vdW-DF2 by a mean 0.11 eV (13% of their mean size) and at most 0.53 eV, in 18 cases, and the formation energies by a mean 0.09 eV (5% of their mean size) and at most 0.59 eV, in 20 cases.", "Between the atoms, a larger slab moved those differences in rev-vdW-DF2 by a mean 0.08 eV (4% of their mean size) and at most 0.37 eV, in 9 cases, and the formation energies by a mean 0.05 eV (4% of their mean size) and at most 0.20 eV, in 9 cases.", "With three times the starts, on the same potential, 1 of 119 states and 1 of 15 tops were new or over 0.05 eV lower."], "sites": [{"site_under_the_outermost_atoms_Å": 0.2, "the_guest_lies": "beside or over the vacancy, rather than in it", "formation_energy_eV": {"rev-vdW-DF2": 0.84, "RPBE": 1.02, "BEEF-vdW": 1.06, "r²SCAN+rVV10": 0.97, "range": "0.22 eV, 23% of their mean size", "signs": "agree"}, "energy_over_that_at_4.3_Å_eV": {"rev-vdW-DF2": -1.87, "RPBE": -1.65, "BEEF-vdW": -1.68, "r²SCAN+rVV10": -1.93, "range": "0.28 eV, 16% of their mean size", "signs": "agree"}, "in_rev-vdW-DF2": {"move_off_the_site_Å": 0.96, "height_over_the_clean_face's_outermost_atoms_Å": 0.77, "nearest_neighbours_Å": {"Al": [2.82, 2.82, 2.86, 2.86, 3.27, 3.27], "Rh": [3.0, 3.0]}, "bader_charge_e": 1.25, "largest_move_of_a_film_atom_Å": 0.16, "it_and_its_neighbours_Å": "Mg 0.00 0.00 0.77; Al -1.54 -2.23 -0.03; Al 1.54 2.23 -0.03; Al -2.64 0.75 -0.03; Al 2.64 -0.75 -0.03; Rh -0.96 2.69 -0.14; Rh 0.96 -2.69 -0.14; Al -0.49 1.38 -2.15; Al 0.49 -1.39 -2.15"}}, {"site_under_the_outermost_atoms_Å": 2.3, "the_guest_lies": "in the site", "formation_energy_eV": {"rev-vdW-DF2": 1.91, "RPBE": 1.99, "BEEF-vdW": 2.04, "r²SCAN+rVV10": 2.09, "range": "0.18 eV, 9% of their mean size", "signs": "agree"}, "energy_over_that_at_4.3_Å_eV": {"rev-vdW-DF2": -0.79, "RPBE": -0.68, "BEEF-vdW": -0.69, "r²SCAN+rVV10": -0.81, "range": "0.13 eV, 18% of their mean size", "signs": "agree"}, "in_rev-vdW-DF2": {"move_off_the_site_Å": 0.26, "height_over_the_clean_face's_outermost_atoms_Å": -2.0, "nearest_neighbours_Å": {"Al": [2.69, 2.69, 2.7, 2.7, 2.81, 2.81, 2.82, 2.82], "Rh": [2.71, 2.71, 2.94, 2.94, 3.09, 3.09]}, "bader_charge_e": 1.49, "largest_move_of_a_film_atom_Å": 0.34, "it_and_its_neighbours_Å": "Mg 0.00 0.00 -2.00; Al 1.54 2.19 -2.17; Al -1.54 -2.20 -2.17; Al -2.60 0.73 -2.17; Al 2.60 -0.73 -2.17; Rh -1.92 -0.68 -0.20; Rh 1.92 0.68 -0.20; Al -0.51 1.43 -4.36; Al 0.51 -1.43 -4.36; Al -0.53 1.50 0.32; Al 0.54 -1.50 0.32; Rh -0.98 2.76 -2.24; Rh 0.98 -2.76 -2.24; Rh -1.95 -0.69 -4.29; Rh 1.95 0.69 -4.29"}}, {"site_under_the_outermost_atoms_Å": 4.3, "the_guest_lies": "in the site", "formation_energy_eV": {"rev-vdW-DF2": 2.7, "RPBE": 2.67, "BEEF-vdW": 2.73, "r²SCAN+rVV10": 2.9, "range": "0.23 eV, 8% of their mean size", "signs": "agree"}, "in_rev-vdW-DF2": {"move_off_the_site_Å": 0.08, "height_over_the_clean_face's_outermost_atoms_Å": -4.26, "nearest_neighbours_Å": {"Al": [2.67, 2.67, 2.69, 2.69, 2.71, 2.71, 2.72, 2.72], "Rh": [2.87, 2.87, 2.93, 2.93, 2.98, 2.98]}, "bader_charge_e": 1.49, "largest_move_of_a_film_atom_Å": 0.16, "it_and_its_neighbours_Å": "Mg 0.00 0.00 -4.26; Al 1.54 2.19 -4.30; Al -1.54 -2.19 -4.30; Al 2.59 -0.73 -4.30; Al -2.59 0.73 -4.29; Al -0.52 1.47 -2.04; Al 0.52 -1.47 -2.04; Al -0.51 1.45 -6.50; Al 0.51 -1.45 -6.50; Rh -1.96 -0.69 -2.27; Rh 1.96 0.69 -2.27; Rh -0.98 2.76 -4.31; Rh 0.98 -2.76 -4.31; Rh -1.96 -0.69 -6.39; Rh 1.96 0.69 -6.39"}}], "run_times": ["rev-vdW-DF2 single points on a crystal at several volumes in VASP, 3 runs (1 to 2 atoms): 361 to 495 s each on 16 vCPUs (AMD EPYC).", "RPBE single points on a crystal at several volumes in VASP, 3 runs (1 to 2 atoms): 27 to 32 s each on 16 vCPUs (AMD EPYC, Intel Xeon).", "BEEF-vdW single points on a crystal at several volumes in VASP, 3 runs (1 to 2 atoms): 242 to 449 s each on 16 vCPUs (AMD EPYC, Intel Xeon).", "r²SCAN+rVV10 single points on a crystal at several volumes in VASP, 3 runs (1 to 2 atoms): 82 to 168 s each on 16 vCPUs (AMD EPYC).", "a search with the learned potential PET-MAD, 4 runs (72 atoms): 47 to 67 s each on 16 vCPUs (AMD EPYC).", "rev-vdW-DF2 relaxation of a slab in VASP, with the learned potential PET-MAD choosing the steps, 5 runs (72 atoms): 850 to 1,431 s each on 16 vCPUs (AMD EPYC, Intel Xeon).", "rev-vdW-DF2 single point on a slab in VASP, with Bader's charges by critic2, 4 runs (72 atoms): 408 to 833 s each on 16 vCPUs (AMD EPYC).", "RPBE, BEEF-vdW and r²SCAN+rVV10 single points on a slab in VASP, 4 runs (72 atoms): 3,312 to 4,823 s each on 16 vCPUs (AMD EPYC).", "rev-vdW-DF2 test for spin in VASP, 4 runs (72 atoms): 2,654 to 9,857 s each on 16 vCPUs (AMD EPYC, Intel Xeon)."]}